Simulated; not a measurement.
{"material": "amorphous Al₂Ba₂O₅ on 4H-SiC", "family": "amorphous insulators on GaN and silicon carbide", "design": {"channel": "4H-SiC", "host": "Al", "guest": "Ba", "share": 0.5, "nitrogen": 0}, "what": "one periodic stack of amorphous Al₂Ba₂O₅ and 4H-SiC(0001), with two interfaces", "formula": "Al22Ba22C120H24O67Si120", "method": "Quenched from the melt with the learned potential PET-MAD, and partly relaxed in r²SCAN with the channel's inner planes held. The barriers use this stack's line-up, HSE06 edges for the channel, and dielectric-dependent PBE0 edges for the vibrating glass. The channel is two mirrored halves, whose backs are capped with hydrogen and face each other across a gap.", "check_against_measurements": {"summary": "Barriers for holes were compared with 18 photoemission values from three groups, mostly of simple oxides on GaN. A change of insulator within one group's values was 0.63 eV off, against 1.03 eV for predicting no change, but among the metal oxides alone it was hardly better than predicting no change. Barriers for electrons failed the same check (1.6 eV off, no better than no change), and oxynitrides, the interface's own dipole and the other properties are unchecked.", "properties": {"barrier for holes": {"bar": "missed, with an error in a change of 0.63 eV, where 0.5 was allowed and predicting no change gives 1.03", "least_change_taken_as_resolved": "0.65 eV"}}, "failed": {"barrier for electrons": "an error in a change of 1.63 eV, against a bar of 0.50 and 1.60 for predicting no change"}}, "known_limit": "Against 12 measured cases on GaN and SiC, ten of this method's conduction edges were within about 0.8 eV, as often high as low. MgO's was about 3 eV too low, and that of an oxide of Al and Ti 1.5 eV too high. So a change in the barrier for electrons between insulators was no better than predicting none.", "caveats": ["By our own rule, a cell is partly crystallised if its cations' strongest Bragg peak is over half a perfect crystal's. Glassy ones have 0.15 to 0.4 of it, and some lie between.", "The hybrid's gaps of these glasses can miss those of real films by about 2 eV either way. Silica's is 9.9 eV against a measured 8.9 (Afanas'ev and Stesmans, 2000), and MgO's barriers on GaN are 2.3 eV for holes and 0.1 for electrons, against a measured 1.2 and 2.8 (Supardan and colleagues, 2019)."], "against_photoemission": "This very pair wasn't compared. In the check's Al₂O₃ on 4H-SiC, the insulator's conduction edge over the channel's valence edge is 0.82 eV below one group's measured value, and the barrier for holes is 0.71 eV above one group's measured value. In the check's Al₂Hf₂O₇ on 4H-SiC, the insulator's conduction edge over the channel's valence edge is 0.24 eV below one group's measured value, and the barrier for holes is 1.01 eV above one group's measured value. This design may miss by another amount.", "quench_ps": 13.8, "partly_crystallised": false, "strongest_bragg_peak_of_the_cations": 0.17, "barriers_ev": {"electrons": 0.768, "holes": 1.649}, "r2scan_gap_at_one_k_point_ev": 1.126, "largest_force_left_ev_angstrom": 0.096, "structure_from_learned_potential": {"lattice_angstrom": [[9.228, 5.328, 0.0], [-9.228, 5.328, 0.0], [0.0, 0.0, 49.366]], "sites_fractional": [["Si", 0.9989, 0.5, 0.5576], ["Si", 0.1665, 0.8409, 0.5573], ["Si", 0.9922, 0.9959, 0.5567], ["Si", 0.1643, 0.3265, 0.5576], ["Si", 0.3286, 0.6676, 0.5556], ["Si", 0.3364, 0.171, 0.5551], ["Si", 0.4992, 0.5041, 0.5556], ["Si", 0.6596, 0.8343, 0.5567], ["Si", 0.4982, 0.003, 0.5545], ["Si", 0.6675, 0.3416, 0.5549], ["Si", 0.8357, 0.669, 0.557], ["Si", 0.8334, 0.1677, 0.5456], ["C", 0.1633, 0.6686, 0.5438], ["C", 0.3343, 0.004, 0.5424], ["C", 0.1641, 0.1632, 0.5433], ["C", 0.329, 0.4993, 0.5437], ["C", 0.4965, 0.8343, 0.5422], ["C", 0.5007, 0.3383, 0.5417], ["C", 0.6669, 0.6714, 0.5437], ["C", 0.8272, 0.9973, 0.5421], ["C", 0.6664, 0.1711, 0.5424], ["C", 0.8353, 0.5021, 0.5428], ["C", 0.9988, 0.8349, 0.5428], ["C", 0.002, 0.3347, 0.5427], ["Si", 0.1655, 0.6674, 0.5051], ["Si", 0.3325, 0.9999, 0.5043], ["Si", 0.1666, 0.1658, 0.5048], ["Si", 0.3326, 0.4996, 0.5049], ["Si", 0.4988, 0.8326, 0.5042], ["Si", 0.5001, 0.3347, 0.504], ["Si", 0.6667, 0.6675, 0.5049], ["Si", 0.8322, 0.9978, 0.5034], ["Si", 0.6655, 0.1675, 0.5032], ["Si", 0.8342, 0.5014, 0.5047], ["Si", 0.0003, 0.8335, 0.5048], ["Si", 0.0019, 0.3351, 0.5037], ["C", 0.1667, 0.5, 0.4915], ["C", 0.3333, 0.8333, 0.4915], ["C", 0.1667, 1.0, 0.4915], ["C", 0.3333, 0.3333, 0.4915], ["C", 0.5, 0.6667, 0.4915], ["C", 0.5, 0.1667, 0.4915], ["C", 0.6667, 0.5, 0.4915], ["C", 0.8333, 0.8333, 0.4915], ["C", 0.6667, 1.0, 0.4915], ["C", 0.8333, 0.3333, 0.4915], ["C", 0.0, 0.6667, 0.4915], ["C", 0.0, 0.1667, 0.4915], ["Si", 0.1667, 0.5, 0.4531], ["Si", 0.3333, 0.8333, 0.4531], ["Si", 0.1667, 1.0, 0.4531], ["Si", 0.3333, 0.3333, 0.4531], ["Si", 0.5, 0.6667, 0.4531], ["Si", 0.5, 0.1667, 0.4531], ["Si", 0.6667, 0.5, 0.4531], ["Si", 0.8333, 0.8333, 0.4531], ["Si", 0.6667, 1.0, 0.4531], ["Si", 0.8333, 0.3333, 0.4531], ["Si", 0.0, 0.6667, 0.4531], ["Si", 0.0, 0.1667, 0.4531], ["C", 0.1667, 0.6667, 0.4403], ["C", 0.3333, 0.0, 0.4403], ["C", 0.1667, 0.1667, 0.4403], ["C", 0.3333, 0.5, 0.4403], ["C", 0.5, 0.8333, 0.4403], ["C", 0.5, 0.3333, 0.4403], ["C", 0.6667, 0.6667, 0.4403], ["C", 0.8333, 0.0, 0.4403], ["C", 0.6667, 0.1667, 0.4403], ["C", 0.8333, 0.5, 0.4403], ["C", 0.0, 0.8333, 0.4403], ["C", 0.0, 0.3333, 0.4403], ["Si", 0.1667, 0.6667, 0.4021], ["Si", 0.3333, 0.0, 0.4021], ["Si", 0.1667, 0.1667, 0.4021], ["Si", 0.3333, 0.5, 0.4021], ["Si", 0.5, 0.8333, 0.4021], ["Si", 0.5, 0.3333, 0.4021], ["Si", 0.6667, 0.6667, 0.4021], ["Si", 0.8333, 0.0, 0.4021], ["Si", 0.6667, 0.1667, 0.4021], ["Si", 0.8333, 0.5, 0.4021], ["Si", 0.0, 0.8333, 0.4021], ["Si", 0.0, 0.3333, 0.4021], ["C", 1.0, 0.5, 0.3895], ["C", 0.1667, 0.8333, 0.3895], ["C", 0.0, 0.0, 0.3895], ["C", 0.1667, 0.3333, 0.3895], ["C", 0.3333, 0.6667, 0.3895], ["C", 0.3333, 0.1667, 0.3895], ["C", 0.5, 0.5, 0.3895], ["C", 0.6667, 0.8333, 0.3895], ["C", 0.5, 1.0, 0.3895], ["C", 0.6667, 0.3333, 0.3895], ["C", 0.8333, 0.6667, 0.3895], ["C", 0.8333, 0.1667, 0.3895], ["Si", 1.0, 0.5, 0.3511], ["Si", 0.1667, 0.8333, 0.3511], ["Si", 0.0, 0.0, 0.3511], ["Si", 0.1667, 0.3333, 0.3511], ["Si", 0.3333, 0.6667, 0.3511], ["Si", 0.3333, 0.1667, 0.3511], ["Si", 0.5, 0.5, 0.3511], ["Si", 0.6667, 0.8333, 0.3511], ["Si", 0.5, 1.0, 0.3511], ["Si", 0.6667, 0.3333, 0.3511], ["Si", 0.8333, 0.6667, 0.3511], ["Si", 0.8333, 0.1667, 0.3511], ["C", 0.1667, 0.6667, 0.3383], ["C", 0.3333, 0.0, 0.3383], ["C", 0.1667, 0.1667, 0.3383], ["C", 0.3333, 0.5, 0.3383], ["C", 0.5, 0.8333, 0.3383], ["C", 0.5, 0.3333, 0.3383], ["C", 0.6667, 0.6667, 0.3383], ["C", 0.8333, 0.0, 0.3383], ["C", 0.6667, 0.1667, 0.3383], ["C", 0.8333, 0.5, 0.3383], ["C", 0.0, 0.8333, 0.3383], ["C", 0.0, 0.3333, 0.3383], ["H", 0.1667, 0.6667, 0.3167], ["H", 0.3333, 0.0, 0.3167], ["H", 0.1667, 0.1667, 0.3167], ["H", 0.3333, 0.5, 0.3167], ["H", 0.5, 0.8333, 0.3167], ["H", 0.5, 0.3333, 0.3167], ["H", 0.6667, 0.6667, 0.3167], ["H", 0.8333, 0.0, 0.3167], ["H", 0.6667, 0.1667, 0.3167], ["H", 0.8333, 0.5, 0.3167], ["H", 0.0, 0.8333, 0.3167], ["H", 0.0, 0.3333, 0.3167], ["Si", 0.002, 0.509, 0.0008], ["Si", 0.1749, 0.8397, 0.9991], ["Si", 0.0006, 0.0018, 0.9999], ["Si", 0.1687, 0.3355, 0.0101], ["Si", 0.3354, 0.671, 0.9995], ["Si", 0.3395, 0.1726, 0.9986], ["Si", 0.5014, 0.5011, 0.997], ["Si", 0.6715, 0.8348, 0.9985], ["Si", 0.504, 0.0037, 0.9998], ["Si", 0.6693, 0.3384, 0.0001], ["Si", 0.8354, 0.6711, 0.0024], ["Si", 0.8357, 0.1694, 0.9972], ["C", 0.1702, 0.6712, 0.0129], ["C", 0.3375, 0.0051, 0.0127], ["C", 0.1682, 0.1671, 0.0128], ["C", 0.3363, 0.5043, 0.0124], ["C", 0.5038, 0.8348, 0.012], ["C", 0.5027, 0.3376, 0.0123], ["C", 0.6663, 0.6676, 0.0126], ["C", 0.8354, 0.0038, 0.0121], ["C", 0.6708, 0.1708, 0.0118], ["C", 0.8353, 0.5038, 0.0138], ["C", 0.0056, 0.8378, 0.0127], ["C", 0.001, 0.3381, 0.0126], ["Si", 0.1675, 0.6683, 0.051], ["Si", 0.3345, 0.0011, 0.0507], ["Si", 0.1668, 0.1652, 0.0518], ["Si", 0.3354, 0.5023, 0.0516], ["Si", 0.5009, 0.8339, 0.0505], ["Si", 0.501, 0.3342, 0.0505], ["Si", 0.6662, 0.6664, 0.0507], ["Si", 0.8328, 0.0002, 0.0504], ["Si", 0.6669, 0.1667, 0.0504], ["Si", 0.8333, 0.5007, 0.0515], ["Si", 0.0011, 0.8341, 0.051], ["Si", 0.9985, 0.3338, 0.0517], ["C", 0.1667, 0.5, 0.0636], ["C", 0.3333, 0.8333, 0.0636], ["C", 0.1667, 1.0, 0.0636], ["C", 0.3333, 0.3333, 0.0636], ["C", 0.5, 0.6667, 0.0636], ["C", 0.5, 0.1667, 0.0636], ["C", 0.6667, 0.5, 0.0636], ["C", 0.8333, 0.8333, 0.0636], ["C", 0.6667, 1.0, 0.0636], ["C", 0.8333, 0.3333, 0.0636], ["C", 0.0, 0.6667, 0.0636], ["C", 0.0, 0.1667, 0.0636], ["Si", 0.1667, 0.5, 0.102], ["Si", 0.3333, 0.8333, 0.102], ["Si", 0.1667, 1.0, 0.102], ["Si", 0.3333, 0.3333, 0.102], ["Si", 0.5, 0.6667, 0.102], ["Si", 0.5, 0.1667, 0.102], ["Si", 0.6667, 0.5, 0.102], ["Si", 0.8333, 0.8333, 0.102], ["Si", 0.6667, 1.0, 0.102], ["Si", 0.8333, 0.3333, 0.102], ["Si", 0.0, 0.6667, 0.102], ["Si", 0.0, 0.1667, 0.102], ["C", 0.1667, 0.6667, 0.1148], ["C", 0.3333, 0.0, 0.1148], ["C", 0.1667, 0.1667, 0.1148], ["C", 0.3333, 0.5, 0.1148], ["C", 0.5, 0.8333, 0.1148], ["C", 0.5, 0.3333, 0.1148], ["C", 0.6667, 0.6667, 0.1148], ["C", 0.8333, 0.0, 0.1148], ["C", 0.6667, 0.1667, 0.1148], ["C", 0.8333, 0.5, 0.1148], ["C", 0.0, 0.8333, 0.1148], ["C", 0.0, 0.3333, 0.1148], ["Si", 0.1667, 0.6667, 0.153], ["Si", 0.3333, 0.0, 0.153], ["Si", 0.1667, 0.1667, 0.153], ["Si", 0.3333, 0.5, 0.153], ["Si", 0.5, 0.8333, 0.153], ["Si", 0.5, 0.3333, 0.153], ["Si", 0.6667, 0.6667, 0.153], ["Si", 0.8333, 0.0, 0.153], ["Si", 0.6667, 0.1667, 0.153], ["Si", 0.8333, 0.5, 0.153], ["Si", 0.0, 0.8333, 0.153], ["Si", 0.0, 0.3333, 0.153], ["C", 1.0, 0.5, 0.1657], ["C", 0.1667, 0.8333, 0.1657], ["C", 0.0, 0.0, 0.1657], ["C", 0.1667, 0.3333, 0.1657], ["C", 0.3333, 0.6667, 0.1657], ["C", 0.3333, 0.1667, 0.1657], ["C", 0.5, 0.5, 0.1657], ["C", 0.6667, 0.8333, 0.1657], ["C", 0.5, 1.0, 0.1657], ["C", 0.6667, 0.3333, 0.1657], ["C", 0.8333, 0.6667, 0.1657], ["C", 0.8333, 0.1667, 0.1657], ["Si", 1.0, 0.5, 0.204], ["Si", 0.1667, 0.8333, 0.204], ["Si", 0.0, 0.0, 0.204], ["Si", 0.1667, 0.3333, 0.204], ["Si", 0.3333, 0.6667, 0.204], ["Si", 0.3333, 0.1667, 0.204], ["Si", 0.5, 0.5, 0.204], ["Si", 0.6667, 0.8333, 0.204], ["Si", 0.5, 1.0, 0.204], ["Si", 0.6667, 0.3333, 0.204], ["Si", 0.8333, 0.6667, 0.204], ["Si", 0.8333, 0.1667, 0.204], ["C", 0.1667, 0.6667, 0.2168], ["C", 0.3333, 0.0, 0.2168], ["C", 0.1667, 0.1667, 0.2168], ["C", 0.3333, 0.5, 0.2168], ["C", 0.5, 0.8333, 0.2168], ["C", 0.5, 0.3333, 0.2168], ["C", 0.6667, 0.6667, 0.2168], ["C", 0.8333, 0.0, 0.2168], ["C", 0.6667, 0.1667, 0.2168], ["C", 0.8333, 0.5, 0.2168], ["C", 0.0, 0.8333, 0.2168], ["C", 0.0, 0.3333, 0.2168], ["H", 0.1667, 0.6667, 0.2385], ["H", 0.3333, 0.0, 0.2385], ["H", 0.1667, 0.1667, 0.2385], ["H", 0.3333, 0.5, 0.2385], ["H", 0.5, 0.8333, 0.2385], ["H", 0.5, 0.3333, 0.2385], ["H", 0.6667, 0.6667, 0.2385], ["H", 0.8333, 0.0, 0.2385], ["H", 0.6667, 0.1667, 0.2385], ["H", 0.8333, 0.5, 0.2385], ["H", 0.0, 0.8333, 0.2385], ["H", 0.0, 0.3333, 0.2385], ["Al", 0.2386, 0.4866, 0.7476], ["O", 0.839, 0.6627, 0.5892], ["O", 0.8977, 0.8244, 0.9191], ["O", 0.3597, 0.192, 0.5881], ["O", 0.4439, 0.2355, 0.8985], ["Al", 0.6191, 0.3289, 0.6568], ["Al", 0.4078, 0.1485, 0.867], ["O", 0.1974, 0.8426, 0.9661], ["O", 0.6446, 0.5826, 0.7687], ["O", 0.2613, 0.9732, 0.8753], ["O", 0.1018, 0.7197, 0.9052], ["O", 0.9574, 0.258, 0.6521], ["Ba", 0.4867, 0.4793, 0.9118], ["O", 0.1941, 0.3809, 0.8357], ["O", 0.173, 0.5524, 0.7222], ["Ba", 0.2025, 0.0299, 0.9283], ["Ba", 0.5859, 0.1296, 0.724], ["O", 0.9591, 0.7713, 0.7832], ["O", 0.0875, 0.5495, 0.6639], ["O", 0.572, 0.3276, 0.691], ["O", 0.5285, 0.2988, 0.7537], ["O", 0.818, 0.1214, 0.735], ["Ba", 0.1278, 0.3797, 0.9488], ["Ba", 0.8763, 0.0335, 0.6832], ["O", 0.3204, 0.1909, 0.8404], ["Al", 0.5091, 0.3465, 0.6022], ["O", 0.1557, 0.7772, 0.7001], ["Ba", 0.1214, 0.7119, 0.7532], ["O", 0.6948, 0.8322, 0.9659], ["O", 0.4536, 0.8544, 0.637], ["O", 0.9571, 0.9858, 0.5883], ["Al", 0.2691, 0.8259, 0.8892], ["Ba", 0.4202, 0.6209, 0.8169], ["Al", 0.482, 0.8472, 0.6021], ["O", 0.6672, 0.8119, 0.6678], ["Al", 0.1318, 0.9139, 0.6833], ["O", 0.8064, 0.4336, 0.6514], ["Ba", 0.3302, 0.3013, 0.6962], ["O", 0.8178, 0.192, 0.8843], ["O", 0.502, 0.9477, 0.6861], ["Al", 0.8394, 0.5188, 0.9537], ["O", 0.1183, 0.0342, 0.7071], ["Al", 0.7543, 0.2129, 0.8523], ["O", 0.3141, 0.7405, 0.8641], ["O", 0.9884, 0.8627, 0.6597], ["Al", 0.7575, 0.7076, 0.8534], ["O", 0.8415, 0.6752, 0.9684], ["O", 0.7898, 0.1022, 0.8301], ["Al", 0.201, 0.6405, 0.691], ["Al", 0.925, 0.3873, 0.6683], ["Al", 0.24, 0.2627, 0.8188], ["O", 0.5013, 0.4969, 0.5889], ["Al", 0.4749, 0.4221, 0.763], ["O", 0.0837, 0.3117, 0.7496], ["Ba", 0.9898, 0.0382, 0.7539], ["O", 0.7733, 0.8811, 0.792], ["O", 0.4843, 0.502, 0.9652], ["O", 0.6889, 0.3624, 0.9673], ["O", 0.3731, 0.3676, 0.7943], ["Al", 0.9321, 0.3149, 0.7337], ["O", 0.8546, 0.1896, 0.9652], ["Al", 0.5038, 0.8018, 0.6699], ["Ba", 0.5948, 0.8921, 0.875], ["Al", 0.3508, 0.8369, 0.9514], ["O", 0.3287, 0.6751, 0.9662], ["Ba", 0.7947, 0.2127, 0.6105], ["O", 0.3804, 0.4582, 0.7385], ["Ba", 0.6439, 0.188, 0.9252], ["O", 0.5656, 0.1508, 0.8544], ["O", 0.1752, 0.8626, 0.5895], ["O", 0.1528, 0.3107, 0.5899], ["Ba", 0.6244, 0.3558, 0.8097], ["O", 0.249, 0.5848, 0.7774], ["O", 0.2896, 0.0101, 0.6623], ["O", 0.9905, 0.5147, 0.9677], ["O", 0.6569, 0.3375, 0.588], ["O", 0.8933, 0.4258, 0.7556], ["Ba", 0.2282, 0.4844, 0.6271], ["O", 0.0575, 0.1118, 0.8107], ["Ba", 0.15, 0.0677, 0.6206], ["O", 0.3558, 0.6387, 0.6783], ["Ba", 0.7588, 0.5133, 0.7228], ["O", 0.9972, 0.9888, 0.9668], ["Al", 0.4464, 0.0028, 0.6566], ["O", 0.8166, 0.5203, 0.9194], ["O", 0.3303, 0.1775, 0.9667], ["Ba", 0.9934, 0.357, 0.7984], ["Ba", 0.7066, 0.6959, 0.6272], ["O", 0.4979, 0.9917, 0.9669], ["O", 0.1846, 0.3655, 0.9044], ["O", 0.6015, 0.6672, 0.8714], ["O", 0.3396, 0.6842, 0.5891], ["Al", 0.7759, 0.7158, 0.7897], ["Al", 0.9235, 0.689, 0.9026], ["O", 0.8635, 0.9005, 0.8475], ["Ba", 0.0931, 0.8726, 0.8317], ["O", 0.71, 0.6257, 0.8214], ["Al", 0.8629, 0.9985, 0.8186], ["O", 0.6389, 0.8406, 0.5902], ["O", 0.9978, 0.48, 0.59], ["O", 0.3921, 0.8851, 0.9173], ["O", 0.873, 0.3457, 0.7022], ["O", 0.8495, 0.384, 0.8377], ["O", 0.5852, 0.1618, 0.6442], ["Al", 0.8468, 0.8346, 0.9518], ["O", 0.8928, 0.6815, 0.868], ["Ba", 0.0648, 0.4956, 0.8732], ["Ba", 0.0243, 0.6777, 0.625], ["Ba", 0.0499, 0.1641, 0.8732], ["O", 0.5132, 0.0084, 0.5875], ["O", 0.5145, 0.3826, 0.6369]]}, "structure_after_r2scan": {"lattice_angstrom": [[9.228, 5.328, 0.0], [-9.228, 5.328, 0.0], [0.0, 0.0, 49.366]], "sites_fractional": [["Si", 0.9974, 0.4964, 0.5571], ["Si", 0.1653, 0.8367, 0.5572], ["Si", 0.9932, 0.9946, 0.5563], ["Si", 0.1638, 0.3245, 0.557], ["Si", 0.3277, 0.664, 0.5552], ["Si", 0.3343, 0.1672, 0.5548], ["Si", 0.4985, 0.5003, 0.5556], ["Si", 0.6595, 0.8307, 0.5563], ["Si", 0.4972, 0.9988, 0.5546], ["Si", 0.6663, 0.3379, 0.5547], ["Si", 0.8359, 0.6665, 0.5567], ["Si", 0.8335, 0.1656, 0.5459], ["C", 0.1626, 0.6657, 0.5436], ["C", 0.3335, 0.0007, 0.5425], ["C", 0.1639, 0.1615, 0.5429], ["C", 0.3295, 0.4972, 0.5435], ["C", 0.4961, 0.8313, 0.5421], ["C", 0.4995, 0.335, 0.5417], ["C", 0.6664, 0.6679, 0.5437], ["C", 0.8272, 0.9955, 0.5422], ["C", 0.6655, 0.1679, 0.5425], ["C", 0.8338, 0.4993, 0.5427], ["C", 0.9986, 0.8328, 0.5426], ["C", 0.0013, 0.3324, 0.5423], ["Si", 0.1652, 0.6668, 0.5051], ["Si", 0.3323, 0.9992, 0.5045], ["Si", 0.1666, 0.1653, 0.5048], ["Si", 0.3327, 0.499, 0.5049], ["Si", 0.4986, 0.8321, 0.5042], ["Si", 0.5, 0.3343, 0.5041], ["Si", 0.6664, 0.6668, 0.505], ["Si", 0.8322, 0.9978, 0.5034], ["Si", 0.6656, 0.167, 0.5032], ["Si", 0.8339, 0.5008, 0.5047], ["Si", 0.0004, 0.8332, 0.5049], ["Si", 0.0015, 0.3344, 0.5036], ["C", 0.1667, 0.5, 0.4915], ["C", 0.3333, 0.8333, 0.4915], ["C", 0.1667, 1.0, 0.4915], ["C", 0.3333, 0.3333, 0.4915], ["C", 0.5, 0.6667, 0.4915], ["C", 0.5, 0.1667, 0.4915], ["C", 0.6667, 0.5, 0.4915], ["C", 0.8333, 0.8333, 0.4915], ["C", 0.6667, 1.0, 0.4915], ["C", 0.8333, 0.3333, 0.4915], ["C", 0.0, 0.6667, 0.4915], ["C", 0.0, 0.1667, 0.4915], ["Si", 0.1667, 0.5, 0.4531], ["Si", 0.3333, 0.8333, 0.4531], ["Si", 0.1667, 1.0, 0.4531], ["Si", 0.3333, 0.3333, 0.4531], ["Si", 0.5, 0.6667, 0.4531], ["Si", 0.5, 0.1667, 0.4531], ["Si", 0.6667, 0.5, 0.4531], ["Si", 0.8333, 0.8333, 0.4531], ["Si", 0.6667, 1.0, 0.4531], ["Si", 0.8333, 0.3333, 0.4531], ["Si", 0.0, 0.6667, 0.4531], ["Si", 0.0, 0.1667, 0.4531], ["C", 0.1667, 0.6667, 0.4403], ["C", 0.3333, 0.0, 0.4403], ["C", 0.1667, 0.1667, 0.4403], ["C", 0.3333, 0.5, 0.4403], ["C", 0.5, 0.8333, 0.4403], ["C", 0.5, 0.3333, 0.4403], ["C", 0.6667, 0.6667, 0.4403], ["C", 0.8333, 0.0, 0.4403], ["C", 0.6667, 0.1667, 0.4403], ["C", 0.8333, 0.5, 0.4403], ["C", 0.0, 0.8333, 0.4403], ["C", 0.0, 0.3333, 0.4403], ["Si", 0.1667, 0.6667, 0.4021], ["Si", 0.3333, 0.0, 0.4021], ["Si", 0.1667, 0.1667, 0.4021], ["Si", 0.3333, 0.5, 0.4021], ["Si", 0.5, 0.8333, 0.4021], ["Si", 0.5, 0.3333, 0.4021], ["Si", 0.6667, 0.6667, 0.4021], ["Si", 0.8333, 0.0, 0.4021], ["Si", 0.6667, 0.1667, 0.4021], ["Si", 0.8333, 0.5, 0.4021], ["Si", 0.0, 0.8333, 0.4021], ["Si", 0.0, 0.3333, 0.4021], ["C", 1.0, 0.5, 0.3895], ["C", 0.1667, 0.8333, 0.3895], ["C", 0.0, 0.0, 0.3895], ["C", 0.1667, 0.3333, 0.3895], ["C", 0.3333, 0.6667, 0.3895], ["C", 0.3333, 0.1667, 0.3895], ["C", 0.5, 0.5, 0.3895], ["C", 0.6667, 0.8333, 0.3895], ["C", 0.5, 1.0, 0.3895], ["C", 0.6667, 0.3333, 0.3895], ["C", 0.8333, 0.6667, 0.3895], ["C", 0.8333, 0.1667, 0.3895], ["Si", 1.0, 0.5, 0.3511], ["Si", 0.1667, 0.8333, 0.3511], ["Si", 0.0, 0.0, 0.3511], ["Si", 0.1667, 0.3333, 0.3511], ["Si", 0.3333, 0.6667, 0.3511], ["Si", 0.3333, 0.1667, 0.3511], ["Si", 0.5, 0.5, 0.3511], ["Si", 0.6667, 0.8333, 0.3511], ["Si", 0.5, 1.0, 0.3511], ["Si", 0.6667, 0.3333, 0.3511], ["Si", 0.8333, 0.6667, 0.3511], ["Si", 0.8333, 0.1667, 0.3511], ["C", 0.1667, 0.6667, 0.3383], ["C", 0.3333, 0.0, 0.3383], ["C", 0.1667, 0.1667, 0.3383], ["C", 0.3333, 0.5, 0.3383], ["C", 0.5, 0.8333, 0.3383], ["C", 0.5, 0.3333, 0.3383], ["C", 0.6667, 0.6667, 0.3383], ["C", 0.8333, 0.0, 0.3383], ["C", 0.6667, 0.1667, 0.3383], ["C", 0.8333, 0.5, 0.3383], ["C", 0.0, 0.8333, 0.3383], ["C", 0.0, 0.3333, 0.3383], ["H", 0.1667, 0.6667, 0.3167], ["H", 0.3333, 0.0, 0.3167], ["H", 0.1667, 0.1667, 0.3167], ["H", 0.3333, 0.5, 0.3167], ["H", 0.5, 0.8333, 0.3167], ["H", 0.5, 0.3333, 0.3167], ["H", 0.6667, 0.6667, 0.3167], ["H", 0.8333, 0.0, 0.3167], ["H", 0.6667, 0.1667, 0.3167], ["H", 0.8333, 0.5, 0.3167], ["H", 0.0, 0.8333, 0.3167], ["H", 0.0, 0.3333, 0.3167], ["Si", 0.0015, 0.5051, 0.0006], ["Si", 0.1731, 0.836, 0.9991], ["Si", 0.9993, 0.9983, 0.9995], ["Si", 0.1677, 0.3335, 0.0097], ["Si", 0.3341, 0.6674, 0.9998], ["Si", 0.3381, 0.1704, 0.9982], ["Si", 0.4997, 0.4982, 0.9973], ["Si", 0.6717, 0.8325, 0.9979], ["Si", 0.502, 1.0, 0.9996], ["Si", 0.6666, 0.334, 0.0001], ["Si", 0.8342, 0.6673, 0.0022], ["Si", 0.8357, 0.1671, 0.9972], ["C", 0.1689, 0.6683, 0.0129], ["C", 0.3361, 0.0028, 0.0124], ["C", 0.167, 0.1649, 0.0124], ["C", 0.3355, 0.5018, 0.0128], ["C", 0.5037, 0.8325, 0.0117], ["C", 0.5012, 0.3348, 0.0123], ["C", 0.6659, 0.6655, 0.0123], ["C", 0.8348, 0.0012, 0.0119], ["C", 0.6691, 0.1673, 0.0116], ["C", 0.8341, 0.5005, 0.0135], ["C", 0.0042, 0.8346, 0.0125], ["C", 1.0, 0.3353, 0.0127], ["Si", 0.167, 0.6676, 0.0509], ["Si", 0.3344, 0.0009, 0.0505], ["Si", 0.1664, 0.1648, 0.0516], ["Si", 0.3351, 0.5017, 0.0517], ["Si", 0.5011, 0.8334, 0.0503], ["Si", 0.5007, 0.3335, 0.0504], ["Si", 0.6661, 0.666, 0.0505], ["Si", 0.8326, 0.9997, 0.0502], ["Si", 0.6665, 0.1659, 0.0502], ["Si", 0.8332, 0.5003, 0.0513], ["Si", 0.0009, 0.8335, 0.0508], ["Si", 0.9985, 0.3334, 0.0517], ["C", 0.1667, 0.5, 0.0636], ["C", 0.3333, 0.8333, 0.0636], ["C", 0.1667, 1.0, 0.0636], ["C", 0.3333, 0.3333, 0.0636], ["C", 0.5, 0.6667, 0.0636], ["C", 0.5, 0.1667, 0.0636], ["C", 0.6667, 0.5, 0.0636], ["C", 0.8333, 0.8333, 0.0636], ["C", 0.6667, 1.0, 0.0636], ["C", 0.8333, 0.3333, 0.0636], ["C", 0.0, 0.6667, 0.0636], ["C", 0.0, 0.1667, 0.0636], ["Si", 0.1667, 0.5, 0.102], ["Si", 0.3333, 0.8333, 0.102], ["Si", 0.1667, 1.0, 0.102], ["Si", 0.3333, 0.3333, 0.102], ["Si", 0.5, 0.6667, 0.102], ["Si", 0.5, 0.1667, 0.102], ["Si", 0.6667, 0.5, 0.102], ["Si", 0.8333, 0.8333, 0.102], ["Si", 0.6667, 1.0, 0.102], ["Si", 0.8333, 0.3333, 0.102], ["Si", 0.0, 0.6667, 0.102], ["Si", 0.0, 0.1667, 0.102], ["C", 0.1667, 0.6667, 0.1148], ["C", 0.3333, 0.0, 0.1148], ["C", 0.1667, 0.1667, 0.1148], ["C", 0.3333, 0.5, 0.1148], ["C", 0.5, 0.8333, 0.1148], ["C", 0.5, 0.3333, 0.1148], ["C", 0.6667, 0.6667, 0.1148], ["C", 0.8333, 0.0, 0.1148], ["C", 0.6667, 0.1667, 0.1148], ["C", 0.8333, 0.5, 0.1148], ["C", 0.0, 0.8333, 0.1148], ["C", 0.0, 0.3333, 0.1148], ["Si", 0.1667, 0.6667, 0.153], ["Si", 0.3333, 0.0, 0.153], ["Si", 0.1667, 0.1667, 0.153], ["Si", 0.3333, 0.5, 0.153], ["Si", 0.5, 0.8333, 0.153], ["Si", 0.5, 0.3333, 0.153], ["Si", 0.6667, 0.6667, 0.153], ["Si", 0.8333, 0.0, 0.153], ["Si", 0.6667, 0.1667, 0.153], ["Si", 0.8333, 0.5, 0.153], ["Si", 0.0, 0.8333, 0.153], ["Si", 0.0, 0.3333, 0.153], ["C", 1.0, 0.5, 0.1657], ["C", 0.1667, 0.8333, 0.1657], ["C", 0.0, 0.0, 0.1657], ["C", 0.1667, 0.3333, 0.1657], ["C", 0.3333, 0.6667, 0.1657], ["C", 0.3333, 0.1667, 0.1657], ["C", 0.5, 0.5, 0.1657], ["C", 0.6667, 0.8333, 0.1657], ["C", 0.5, 1.0, 0.1657], ["C", 0.6667, 0.3333, 0.1657], ["C", 0.8333, 0.6667, 0.1657], ["C", 0.8333, 0.1667, 0.1657], ["Si", 1.0, 0.5, 0.204], ["Si", 0.1667, 0.8333, 0.204], ["Si", 0.0, 0.0, 0.204], ["Si", 0.1667, 0.3333, 0.204], ["Si", 0.3333, 0.6667, 0.204], ["Si", 0.3333, 0.1667, 0.204], ["Si", 0.5, 0.5, 0.204], ["Si", 0.6667, 0.8333, 0.204], ["Si", 0.5, 1.0, 0.204], ["Si", 0.6667, 0.3333, 0.204], ["Si", 0.8333, 0.6667, 0.204], ["Si", 0.8333, 0.1667, 0.204], ["C", 0.1667, 0.6667, 0.2168], ["C", 0.3333, 0.0, 0.2168], ["C", 0.1667, 0.1667, 0.2168], ["C", 0.3333, 0.5, 0.2168], ["C", 0.5, 0.8333, 0.2168], ["C", 0.5, 0.3333, 0.2168], ["C", 0.6667, 0.6667, 0.2168], ["C", 0.8333, 0.0, 0.2168], ["C", 0.6667, 0.1667, 0.2168], ["C", 0.8333, 0.5, 0.2168], ["C", 0.0, 0.8333, 0.2168], ["C", 0.0, 0.3333, 0.2168], ["H", 0.1667, 0.6667, 0.2385], ["H", 0.3333, 0.0, 0.2385], ["H", 0.1667, 0.1667, 0.2385], ["H", 0.3333, 0.5, 0.2385], ["H", 0.5, 0.8333, 0.2385], ["H", 0.5, 0.3333, 0.2385], ["H", 0.6667, 0.6667, 0.2385], ["H", 0.8333, 0.0, 0.2385], ["H", 0.6667, 0.1667, 0.2385], ["H", 0.8333, 0.5, 0.2385], ["H", 0.0, 0.8333, 0.2385], ["H", 0.0, 0.3333, 0.2385], ["Al", 0.2309, 0.455, 0.7483], ["O", 0.841, 0.6594, 0.589], ["O", 0.8993, 0.8117, 0.9186], ["O", 0.3544, 0.1849, 0.5878], ["O", 0.445, 0.2034, 0.898], ["Al", 0.6097, 0.303, 0.6572], ["Al", 0.4003, 0.1115, 0.8669], ["O", 0.1947, 0.8365, 0.966], ["O", 0.6334, 0.5419, 0.7697], ["O", 0.2498, 0.9394, 0.8756], ["O", 0.0926, 0.6874, 0.9063], ["O", 0.9559, 0.2373, 0.6518], ["Ba", 0.4912, 0.4453, 0.9139], ["O", 0.18, 0.3395, 0.8374], ["O", 0.1796, 0.5343, 0.7229], ["Ba", 0.2046, 0.0218, 0.9282], ["Ba", 0.5722, 0.0944, 0.7246], ["O", 0.946, 0.7325, 0.7839], ["O", 0.0795, 0.5284, 0.6646], ["O", 0.5608, 0.2983, 0.6915], ["O", 0.5134, 0.257, 0.7559], ["O", 0.8054, 0.0838, 0.7351], ["Ba", 0.14, 0.3704, 0.9497], ["Ba", 0.8717, 0.0114, 0.6829], ["O", 0.3121, 0.1516, 0.8402], ["Al", 0.5049, 0.3364, 0.6022], ["O", 0.1415, 0.749, 0.7014], ["Ba", 0.112, 0.6774, 0.7544], ["O", 0.6968, 0.8293, 0.9651], ["O", 0.4497, 0.8319, 0.6368], ["O", 0.9609, 0.9852, 0.5881], ["Al", 0.2585, 0.7943, 0.8903], ["Ba", 0.4071, 0.5783, 0.8201], ["Al", 0.4811, 0.8375, 0.6017], ["O", 0.6599, 0.789, 0.6681], ["Al", 0.1197, 0.8848, 0.6835], ["O", 0.7976, 0.4026, 0.6515], ["Ba", 0.3189, 0.2792, 0.6957], ["O", 0.8072, 0.1564, 0.8843], ["O", 0.4869, 0.9186, 0.6861], ["Al", 0.8361, 0.5081, 0.9542], ["O", 0.1112, 0.011, 0.7065], ["Al", 0.7435, 0.1745, 0.8522], ["O", 0.3026, 0.7033, 0.8659], ["O", 0.9772, 0.8389, 0.6596], ["Al", 0.7483, 0.6728, 0.8544], ["O", 0.8396, 0.6671, 0.968], ["O", 0.7795, 0.0652, 0.83], ["Al", 0.1947, 0.6178, 0.6917], ["Al", 0.9204, 0.3632, 0.6687], ["Al", 0.2276, 0.2237, 0.8199], ["O", 0.4999, 0.4891, 0.589], ["Al", 0.4613, 0.3832, 0.7644], ["O", 0.075, 0.2794, 0.7484], ["Ba", 0.9805, 0.003, 0.7537], ["O", 0.7631, 0.8443, 0.7919], ["O", 0.4794, 0.4968, 0.9654], ["O", 0.6833, 0.3535, 0.9671], ["O", 0.3585, 0.3307, 0.7953], ["Al", 0.9176, 0.2757, 0.7342], ["O", 0.8556, 0.1854, 0.9651], ["Al", 0.4956, 0.7764, 0.6701], ["Ba", 0.5829, 0.8562, 0.8785], ["Al", 0.3459, 0.8264, 0.9519], ["O", 0.326, 0.6672, 0.9666], ["Ba", 0.7917, 0.2046, 0.6106], ["O", 0.3723, 0.4242, 0.7395], ["Ba", 0.6509, 0.1702, 0.9268], ["O", 0.5542, 0.1101, 0.8533], ["O", 0.1719, 0.8536, 0.5895], ["O", 0.1512, 0.3077, 0.5892], ["Ba", 0.6148, 0.3189, 0.8099], ["O", 0.2365, 0.546, 0.7789], ["O", 0.2731, 0.9719, 0.6611], ["O", 0.9889, 0.5058, 0.9674], ["O", 0.6535, 0.3303, 0.5878], ["O", 0.8808, 0.3864, 0.7563], ["Ba", 0.2279, 0.4754, 0.6267], ["O", 0.0467, 0.0744, 0.8107], ["Ba", 0.148, 0.0544, 0.6211], ["O", 0.3466, 0.6128, 0.6775], ["Ba", 0.7463, 0.4763, 0.7246], ["O", 0.9964, 0.9824, 0.9663], ["Al", 0.4352, 0.9748, 0.6564], ["O", 0.8053, 0.5025, 0.92], ["O", 0.3289, 0.1763, 0.9661], ["Ba", 0.9856, 0.3179, 0.7988], ["Ba", 0.7034, 0.6836, 0.6267], ["O", 0.4932, 0.9839, 0.9666], ["O", 0.1765, 0.3207, 0.9064], ["O", 0.5939, 0.6329, 0.8729], ["O", 0.3377, 0.6771, 0.5886], ["Al", 0.7628, 0.6778, 0.7907], ["Al", 0.9196, 0.6688, 0.9032], ["O", 0.853, 0.864, 0.8475], ["Ba", 0.0842, 0.8391, 0.8317], ["O", 0.6966, 0.5893, 0.8226], ["Al", 0.8518, 0.9609, 0.8187], ["O", 0.6386, 0.8334, 0.5899], ["O", 0.9938, 0.4726, 0.5894], ["O", 0.3863, 0.8629, 0.9175], ["O", 0.8674, 0.3134, 0.7024], ["O", 0.8418, 0.347, 0.838], ["O", 0.5724, 0.1354, 0.6442], ["Al", 0.8479, 0.8263, 0.9515], ["O", 0.8877, 0.6518, 0.8685], ["Ba", 0.0508, 0.4596, 0.8744], ["Ba", 0.0221, 0.6636, 0.6248], ["Ba", 0.0307, 0.1215, 0.8747], ["O", 0.5117, 0.9996, 0.5876], ["O", 0.509, 0.3626, 0.6372]]}, "definitions": "The barrier for holes is the channel's valence edge less the insulator's, and that for electrons is the insulator's conduction edge less the channel's. By our own rule, the glass's valence edge passes over one filled level for every 20 anions, which in oxides usually puts it 0.2 to 0.7 eV under the highest, and with nitrogen can put it further. Its conduction edge passes over up to as many empty levels that are spread over fewer than ten atoms.", "run_times": ["r²SCAN and HSE06 on the channel's crystal (8 atoms): 8 s on 16 vCPUs (Intel Xeon).", "melt, quench and vibrations of the glass with PET-MAD, 6 runs (108 atoms): 2,791 to 3,076 s each on 4 vCPUs (AMD EPYC).", "r²SCAN relaxation of the glass in the DFT code, 6 runs (108 atoms): 156 to 1,293 s each on 16 vCPUs (AMD EPYC, Intel Xeon).", "levels of the glass in the DFT code, once with HSE06 and twice with dielectric-dependent PBE0, 6 runs (108 atoms): 213 to 535 s each on 16 vCPUs (AMD EPYC, Intel Xeon).", "melt and quench of the insulator on the channel with PET-MAD, 10 runs (279 atoms): 1,095 to 4,038 s each on 16 vCPUs (AMD EPYC, Intel Xeon).", "r²SCAN relaxation of the stack in the DFT code, 10 runs (375 atoms): 244 to 581 s each on 16 vCPUs (AMD EPYC, Intel Xeon)."]}